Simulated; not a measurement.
{"material": "amorphous Al₇₉Zr₂₁ oxynitride with 25% N", "nominal_atomic_percent": {"Al": 32.55, "N": 14.7, "O": 44.09, "Zr": 8.65}, "how_its_cells_were_made": "The learned potential PET-MAD-S 1.6 cooled 6 melts of about 101 atoms (starting temperature 3600 to 4100 K) at 79 to 91 K/ps, with its pressure corrected to DFT's, to 45% of their starting temperature, and then to 300 K in a few ps. VASP, in r²SCAN+rVV10 without spin, then relaxed each glass's atoms and volume at 0 K. Springs kept the hot anions from pairing. So fast a quench leaves more disorder than a real glass has, and the composition may really crystallise or unmix.", "cell": "Number 6 of 6. One cell's values scatter about the glass's.", "atoms_in_the_cell": {"Al": 33, "N": 15, "O": 45, "Zr": 9}, "structure": {"method": "A learned potential's quench, last relaxed in r²SCAN+rVV10 by our DFT code.", "cubic_cell_side_angstrom": 10.521, "positions_angstrom": {"Al": [[2.3, 4.71, 1.3], [0.45, 8.25, 7.73], [8.49, 7.46, 8.27], [3.96, 10.1, 3.74], [4.4, 1.84, 5.16], [1.26, 7.79, 0.35], [8.08, 1.6, 2.7], [7.2, 9.55, 3.32], [0.26, 6.18, 2.4], [1.95, 7.21, 4.72], [3.6, 4.47, 3.89], [8.56, 1.43, 10.1], [1.63, 0.43, 1.11], [7.41, 1.25, 6.19], [6.2, 0.35, 0.51], [6.54, 6.96, 2.86], [3.45, 6.6, 6.86], [2.44, 2.76, 9.24], [0.98, 9.06, 3.07], [9.17, 5.57, 0.02], [1.26, 5.52, 9.01], [10.25, 3.01, 1.78], [8.05, 4.36, 2.69], [5.18, 2.7, 2.46], [5.59, 3.0, 9.86], [3.35, 7.65, 1.92], [3.88, 0.63, 9.28], [9.25, 10.05, 4.98], [6.62, 9.74, 8.52], [2.79, 9.5, 6.58], [5.19, 5.29, 1.28], [3.91, 8.65, 9.44], [9.44, 3.39, 5.08]], "N": [[8.21, 8.64, 4.65], [10.05, 6.94, 0.79], [3.19, 0.28, 5.3], [8.7, 2.6, 6.6], [3.88, 4.16, 2.04], [6.64, 6.6, 4.72], [2.03, 6.51, 1.49], [0.5, 9.41, 1.23], [5.21, 9.97, 9.81], [7.26, 2.48, 9.37], [2.91, 2.97, 4.79], [2.86, 5.7, 5.03], [5.38, 4.78, 10.09], [0.38, 7.45, 3.84], [6.81, 8.02, 7.87]], "O": [[0.94, 9.95, 7.27], [1.11, 1.88, 2.01], [7.35, 5.02, 7.46], [9.66, 7.25, 6.94], [4.95, 7.0, 1.93], [7.91, 6.42, 9.65], [2.36, 1.15, 10.16], [9.91, 1.85, 9.07], [10.09, 4.96, 9.08], [9.01, 0.11, 6.59], [2.02, 4.24, 10.1], [9.57, 8.63, 9.08], [2.59, 0.01, 2.57], [1.86, 7.84, 6.45], [5.26, 1.87, 0.75], [4.1, 7.13, 8.66], [0.29, 10.3, 4.16], [4.73, 1.3, 3.46], [8.02, 4.43, 4.66], [0.81, 4.4, 2.21], [9.01, 4.14, 1.01], [0.43, 2.26, 5.4], [6.95, 2.91, 2.49], [1.29, 7.32, 9.12], [6.77, 5.42, 2.05], [1.6, 2.7, 7.71], [2.84, 8.38, 3.51], [5.24, 3.92, 4.09], [10.43, 4.83, 5.51], [3.27, 9.84, 8.26], [9.34, 2.86, 3.33], [9.14, 5.79, 3.03], [5.92, 2.33, 5.96], [6.44, 10.45, 6.92], [4.93, 5.53, 6.89], [5.54, 9.25, 3.87], [3.01, 8.65, 0.43], [2.25, 5.36, 7.59], [7.53, 8.24, 2.04], [9.17, 1.53, 1.22], [4.17, 2.34, 8.87], [7.73, 10.34, 9.98], [7.96, 0.7, 4.29], [7.07, 0.23, 2.01], [4.21, 8.23, 6.2]], "Zr": [[9.1, 8.69, 0.6], [0.03, 1.25, 7.27], [1.69, 4.11, 6.06], [5.91, 6.07, 8.64], [9.03, 6.65, 4.86], [6.27, 4.59, 5.63], [1.73, 1.45, 4.02], [6.2, 8.32, 5.82], [8.55, 3.62, 8.29]]}}, "density": {"method": "The volume that VASP's r²SCAN+rVV10 gave after the learned potential's quench.", "known_error": "It was 4% from the measured density (root mean square) in 45 oxide glasses and dense films.", "g_per_cm3": 3.77}, "thermal_conductivity": {"method": "Calculated by the harmonic theory of Allen and Feldman, in r²SCAN+rVV10 without spin, by our plane-wave PAW DFT code. That relaxed the cell's atoms again at its volume, to 0.003 eV/Å, and found its force constants by perturbation theory, at 500 eV and Γ. They were interpolated to 4×4×4 wavevectors, with the long-ranged forces of the Born charges. A mode's diffusivity sums its couplings to the others by the heat flux, and we gave that sum's delta function a Gaussian's standard deviation of 1.4 meV, which is four spacings of the lower half of the modes. The modes have Bose–Einstein statistics, and the structure is frozen at every temperature. Anharmonicity, the long free paths of sound waves, any electrons' heat and a film's interfaces are left out.", "known_error": "It usually reads low, and it failed its check on films. For about 55 bulk oxide glasses at room temperature, it gave a median 0.8 of the measured value, and 0.65 to 1.1 for eight in ten. About a quarter of those were measured as diffusivities, which we multiplied by our own heat capacities. For 19 oxide and nitride films the median was 0.8 too, but that range was 0.5 to 1.6, and it predicted the changes between one laboratory's films no better than assuming none. In–Zn and In–Ga–Zn oxides read 0.45 to 0.75, and no oxide of Hf or Zr could be checked. Other temperatures are nearly unchecked, and the cold values can be much lower still, as Si₃N₄'s was at 100 K.", "at_300_k_w_per_m_k": 1.2, "along_x_y_and_z_at_300_k_w_per_m_k": [1.26, 1.27, 1.07], "by_temperature_w_per_m_k": {"100 K": 0.478, "150 K": 0.74, "200 K": 0.942, "250 K": 1.09, "300 K": 1.2, "400 K": 1.35, "500 K": 1.43, "600 K": 1.48}}, "dielectric_response": {"method": "Perturbation theory in r²SCAN+rVV10 by our DFT code, on a shifted 2×2×2 mesh, with the ions' part from the harmonic modes at Γ. One soft mode can dominate that part in a cell.", "known_error": "These weren't themselves checked against measurements. In 356 oxide cells both constants were a median 2% above those of a method in VASP, whose static constant erred by about 25% against measured oxides. That one was 1.6 to 1.8 times too high for five of nine films with much La or Zr, and only 0.4 to 0.6 of the four highest measured constants, those of Nb₂O₅, SrTa₂O₆, LaLuO₃ and a bismuth borate.", "electronic_dielectric_constant": 3.75, "static_dielectric_constant": 13.0, "mean_born_charges_e": {"Al": 2.81, "N": -2.48, "O": -2.13, "Zr": 4.45}}, "run_times": ["r²SCAN+rVV10 relaxation, perturbation theory with a field and Allen–Feldman sums in our DFT code (102 atoms): 409 s on 16 vCPUs (AMD EPYC)."]}